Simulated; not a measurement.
{"formula": "Tl2VCl3F", "space_group": "Immm", "property": "relaxed structure and formation energy", "method": {"name": "r²SCAN+U+rVV10 (U = 1 eV on V)", "program": "our DFT code", "known_error": "On oxides and halides with a U in our tests, it missed measured formation enthalpies by 0.03 eV per atom and volumes by 2% on average. Its competing phases and elements may have used any of our builds. Put on one zero, their energies agreed within 0.13 meV per atom in nine of ten, but about one magnetic run in fifty ended in another state."}, "notes": ["A learned potential took the relaxation's first steps, and DFT finished it. No distortion of lower symmetry was looked for, except any that an order of spins or orbitals brings, so the crystal may be unstable against one.", "The values with spin–orbit coupling rest on a further run, with no atom moved and the spins started along c. All the others leave it out. In our tests on six compounds, our DFT code and VASP differed by 0.01 eV per atom on average in the coupling's effect on the formation energy.", "The hull is built from a list of measured and predicted phases of these elements, in the same method. Most of those were relaxed by a learned potential and then loosely by DFT, which in a few left the potential's cell as it was.", "The energies of the metals with a U, and of O₂, F₂ and Cl₂, each have a shift that is fitted to measured formation enthalpies.", "In our tests on fluorides of Cr and Co, the method favoured the metal's higher valence by about 0.2 eV per metal atom, which bears on the energy above the hull.", "A label such as Cl1 counts that element's sites, in the structure's order.", "The formation energy is relative to hcp Tl, V's fitted energy, Cl₂'s fitted energy and F₂'s fitted energy.", "Our list of phases has no other structure of this formula, so none was compared.", "Its gap is called direct or indirect in the zone of the magnetic cell, which is twice as large as the crystal's primitive cell and folds its bands.", "In our tests on five chlorides and bromides, the gap in r²SCAN with a U was up to 1.5 eV too narrow. We have tested no fluoride, whose gap may be several eV too narrow.", "With spin–orbit coupling a gap in r²SCAN+U+rVV10 is usually too narrow, so it needn't be nearer the real one than the gap without.", "r²SCAN+U+rVV10 can choose the wrong magnetic order, or give one to a crystal that really has none."], "caution": "Some of these results are doubtful; see the notes after them.", "structure": {"cell": {"a": 4.098, "b": 5.006, "c": 16.327}, "sites": [["Tl", "4i", 0, 0, 0.3518], ["V", "2a", 0, 0, 0], ["Cl", "2d", 0.5, 0, 0.5], ["Cl", "4i", 0, 0, 0.1544], ["F", "2b", 0, 0.5, 0.5]], "relaxed_in": "r²SCAN+U+rVV10 (U = 1 eV on V)", "before_relaxation": {"source": "a calculated one from the Alexandria database", "space_group": "Immm", "cell": {"a": 4.217, "b": 5.124, "c": 16.771}, "sites": [["Tl", "4i", 0, 0, 0.3529], ["V", "2a", 0, 0, 0], ["Cl", "2d", 0.5, 0, 0.5], ["Cl", "4i", 0, 0, 0.153], ["F", "2b", 0, 0.5, 0.5]]}}, "values": {"formation_energy_eV_per_atom": -1.632, "energy_above_hull_meV_per_atom": 27, "band_gap_eV": 1.44, "gap_is_direct": true, "least_direct_gap_eV": 1.44, "density_g_per_cm3": 5.8, "volume_Å3_per_atom": 23.93, "magnetic_order": "antiferromagnetic", "kind_of_order_is_decided_in_this_method": true, "net_moment_μB_per_formula_unit": 0.0, "formation_energy_with_spin_orbit_eV_per_atom": -1.58, "band_gap_with_spin_orbit_eV": 1.18, "dimensions_of_bonding": 3, "is_polar": false, "nearest_neighbours_Å": {"V–F": 2.05, "V–Cl": 2.5, "Tl–Cl": 3.17}, "neighbours": {"Tl": "7 Cl (2 at 3.17, 1 at 3.22 and 4 at 3.24 Å)", "V": "2 F at 2.05 Å (180° apart) and 4 Cl (2 at 2.50 and 2 at 2.52 Å) [VF₂Cl₄ octahedron]", "Cl1": "2 V at 2.50 Å (180° apart) and 4 Tl at 3.17 Å", "Cl2": "1 V at 2.52 Å and 5 Tl (1 at 3.22 and 4 at 3.24 Å)", "F": "2 V at 2.05 Å (180° apart)"}, "shortest_distances_of_other_pairs_Å": {"Tl–F": 3.48}, "lowest_mixture_of_other_formulas": [{"formula": "TlCl", "space_group": "Pm-3m", "share_of_atoms": 0.429, "formation_energy_eV_per_atom": -1.158, "structure_is_from": "the Materials Project"}, {"formula": "TlVCl3", "space_group": "Pnma", "share_of_atoms": 0.357, "formation_energy_eV_per_atom": -1.459, "structure_is_by_analogy": true}, {"formula": "VF2", "space_group": "P4_2/mnm", "share_of_atoms": 0.214, "formation_energy_eV_per_atom": -2.994, "structure_is_from": "the Materials Project"}], "energy_above_that_mixture_meV_per_atom": 27}, "notes_on_the_results": {"notes": ["In a separate calculation of its elastic constants at 0 K, a strain lowered the structure's energy, so it came out mechanically unstable. These values are for it undistorted.", "Through its 7 Cl, Tl shares faces with 2 Tl, edges with 7 Tl and 4 V, and corners with 6 Tl and 1 V. Through its 4 Cl and 2 F, V shares edges with 8 Tl, and corners with 2 Tl and 4 V (V–F/Cl–V 180°).", "The relaxed crystal is itself among the listed phases, one from Alexandria.", "Occupations of the d shells' natural orbitals, out of 1 for each spin, with U = 1 eV on V: V, majority 0.99 × 3, 0.14, 0.13 and minority 0.11, 0.10, 0.04 × 2, 0.03."]}, "run_times": {"relaxation_and_ground_state": ["The learned potential PET-OMat, first guess at the structure, which DFT may not use (7 atoms): 7 s on 4 vCPUs (Intel Xeon).", "Our DFT code, r²SCAN+U+rVV10 single point, 9 runs (spin-polarised): from 4 s (7 atoms, 60 k-points, light settings) to 17 s (14 atoms, 30 k-points, light settings) on 4 vCPUs, summing to 75 s.", "Our DFT code, r²SCAN+U+rVV10 relaxation, 3 runs (spin-polarised): from 12 s (7 atoms, 64 k-points, 6 steps) to 44 s (14 atoms, 135 k-points, 4 steps) on 16 vCPUs (Intel Xeon), summing to 76 s.", "Our DFT code, r²SCAN+U+rVV10 single point (7 atoms, 36 k-points, light settings): 12 s on 4 vCPUs (Intel Xeon).", "Our DFT code, r²SCAN+U+rVV10 single point with band energies, 3 runs (14 atoms, spin-polarised): from 8 s (20 k-points, bands at 12 k-points) to 30 s (135 k-points, bands at 73 k-points) on 16 vCPUs (Intel Xeon), summing to 58 s.", "Our DFT code, r²SCAN+U+rVV10+SOC single point with band energies, 2 runs (14 atoms, 20 k-points): 33 s (bands at 12 k-points) and 57 s (with a search for the band edges over many further k-points) on 16 vCPUs (Intel Xeon).", "Together these used 66 vCPU-minutes."]}}